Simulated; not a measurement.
{"formula": "C9H25NOPbSi2", "space_group": "P-1", "property": "band gap under pressure", "method": {"name": "r²SCAN+rVV10, from cells of slightly less and more volume with the shape and atoms relaxed, at 0 K", "program": "dft", "known_error": "In our tests of r²SCAN on nine mostly stiff crystals without moments, the gap's dE/d ln V was on average 1.0 eV from the measured one and its dE/dP 7 meV per GPa, though a soft crystal's error per GPa can be many times that."}, "notes": ["Its molecules, chains or layers are only weakly bound to one another, so the modulus, and any slope per GPa, is rough.", "The slopes leave out spin–orbit coupling, which can change them.", "The remaining notes are on the crystal's structure and ground state.", "In a crystal of molecules, the gap in r²SCAN+rVV10 was typically 35 to 45% narrower than by G₀W₀ in our tests.", "With spin–orbit coupling a gap in r²SCAN+rVV10 is usually too narrow, so it needn't be nearer the real one than the gap without."], "caution": "Some of these results are doubtful; see the notes after them.", "values": {"gap_slope_with_pressure_meV_per_GPa": 45.2, "gap_slope_with_log_volume_eV": -0.38, "least_direct_gap_slope_with_log_volume_eV": -0.35, "hydrostatic_bulk_modulus_GPa": 8.4}, "structure": {"cell": {"a": 7.182, "b": 10.369, "c": 11.415, "alpha": 86.29, "beta": 70.69, "gamma": 70.79}, "sites": [["N", "2i", 0.1579, 0.285, 0.2795], ["H", "2i", 0.028, 0.933, 0.7854], ["H", "2i", 0.0421, 0.1865, 0.717], ["H", "2i", 0.0532, 0.3275, 0.7907], ["H", "2i", 0.0694, 0.0621, 0.0506], ["H", "2i", 0.1295, 0.5141, 0.8685], ["H", "2i", 0.1311, 0.6394, 0.9636], ["H", "2i", 0.1706, 0.0015, 0.3983], ["H", "2i", 0.1508, 0.7416, 0.1395], ["H", "2i", 0.1294, 0.109, 0.5242], ["H", "2i", 0.2417, -0.0037, 0.136], ["H", "2i", 0.2669, 0.6297, 0.8036], ["H", "2i", 0.277, 0.5255, 0.2414], ["H", "2i", 0.2437, 0.7724, 0.3895], ["H", "2i", 0.2997, 0.2573, 0.9182], ["H", "2i", 0.3149, 1.0103, 0.7648], ["H", "2i", 0.3686, 0.9742, 0.466], ["H", "2i", 0.3542, 0.3715, 0.0006], ["H", "2i", 0.3904, 0.2737, 0.5083], ["H", "2i", 0.3659, 0.794, 0.6089], ["H", "2i", 0.3357, 0.8729, 0.8641], ["H", "2i", 0.4254, 0.7158, 0.2394], ["H", "2i", 0.4392, 0.6093, 0.3652], ["H", "2i", 0.4884, 0.194, -0.0067], ["H", "2i", 0.4579, 0.3652, 0.3728], ["H", "2i", 0.4672, -0.0097, 0.862], ["Pb", "2i", 0.1251, 0.5581, 0.5942], ["Si", "2i", 0.1234, 0.2528, 0.1433], ["Si", "2i", 0.3518, 0.1725, 0.328], ["C", "2i", 0.0524, 0.7178, 0.2282], ["C", "2i", 0.1005, 0.0785, 0.1351], ["C", "2i", 0.1242, 0.6205, 0.8722], ["C", "2i", 0.1841, 0.6212, 0.2984], ["C", "2i", 0.2466, 0.0527, 0.4395], ["C", "2i", 0.3316, 0.6831, 0.3248], ["C", "2i", 0.3374, 0.2704, 0.0011], ["C", "2i", 0.4229, 0.9344, 0.8037], ["C", "2i", 0.4689, 0.2632, 0.4077], ["O", "2i", 0.0497, 0.5902, 0.412]], "relaxed_in": "r²SCAN+rVV10", "starting_structure": "a measured one from the Crystallography Open Database"}, "ground_state": {"method": "r²SCAN+rVV10", "program": "dft", "energy_above_hull_meV_per_atom": 122, "band_gap_eV": 3.61, "band_gap_with_spin_orbit_eV": 3.43, "magnetic_order": "none"}, "notes_on_the_results": {"notes": ["With 2% less and more volume (steps of 0.02 in ln V), and the shape and atoms relaxed, the pressure changes by +0.18 and −0.15 GPa, which is a bulk modulus of 8.4 GPa. Each 1% of volume changes a by 0.35%, b by 0.38% and c by 0.28%, and the angles too.", "The r²SCAN+rVV10 gap changes by +7 meV when squeezed and by −8 meV when stretched, so dE/d ln V is −0.38 eV and dE/dP is 45.2 meV per GPa.", "The least direct gap changes by +8 meV when squeezed and by −6 meV when stretched, so its dE/d ln V is −0.35 eV and its dE/dP is 41.4 meV per GPa.", "A slope of under 1 eV in the volume is within the method's error, so even its sign is unsure.", "The remaining notes are on the crystal's structure and ground state.", "Its volume ends 5% smaller than in the measured structure from which it began. The calculation leaves out thermal and zero-point expansion."]}, "run_times": {"this_property": ["r²SCAN+rVV10 relaxation in a fixed cell, 11 runs (78 atoms, 60 k-points): from 32 s (4 steps) to 2.7 min (8 steps) on 16 vCPUs, summing to 18 min.", "r²SCAN+rVV10 single point with band energies, 3 runs (78 atoms, 16 k-points, bands at 40 k-points): 19 to 33 s each on 16 vCPUs (Intel Xeon), summing to 75 s.", "Together these used 5.1 vCPU-hours."]}}